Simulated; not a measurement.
{"formula": "K4CuZn3F12", "space_group": "Im-3m", "property": "effective masses", "method": {"name": "r²SCAN without spin–orbit coupling or phonons, as the bare bands' conductivity masses, averaged over each edge's carriers at 300 K", "program": "The DFT code and BoltzTraP2 26.3.1"}, "notes": ["The distance to the next band is the least at one k-point, among the states within 0.1 eV of the edge.", "The masses are averaged over magnetic domains.", "The moments are held in their order, which a real crystal may have lost at 300 K. Another order, even of nearly the same energy, can halve or double a heavy mass.", "Values are capped at 50 mₑ. A heavier mass is only rough, and the interpolation's noise can make it far too light.", "The calculated cell is nearly 8 copies of a smaller one. That folds the bands, so the next band can be the same one, brought from another wavevector.", "The remaining notes are on the crystal's structure and ground state.", "r²SCAN can choose the wrong magnetic order, or give one to a crystal that really has none."], "caution": "Some of these results are doubtful; see the notes after them.", "values": {"electron_mass_mₑ": "over 50", "electron_density_of_states_mass_mₑ": 18, "effective_density_of_conduction_states_at_300_K_per_cm3": 1.9e+21, "distance_to_the_next_conduction_band_of_its_spin_eV": 2.47, "hole_mass_mₑ": 5.5, "hole_density_of_states_mass_mₑ": 4.6, "effective_density_of_valence_states_at_300_K_per_cm3": 2.4e+20, "distance_to_the_next_valence_band_of_its_spin_eV": 0.59}, "structure": {"cell": {"a": 8.09}, "sites": [["K", "8c", 0.25, 0.25, 0.25], ["Cu", "2a", 0, 0, 0], ["Zn", "6b", 0, 0.5, 0.5], ["F", "12d", 0.25, 0, 0.5], ["F", "12e", 0.2496, 0, 0]], "relaxed_in": "r²SCAN", "starting_structure": "a calculated one from the Alexandria database"}, "ground_state": {"method": "r²SCAN", "program": "dft", "energy_above_hull_meV_per_atom": 11, "magnetic_order": "antiferromagnetic", "kind_of_order_is_decided_in_this_method": false}, "notes_on_the_results": {"notes": ["Electrons: 58 mₑ in all directions. Their density-of-states mass, with all bands and valleys, is 18.2 mₑ. At the edge's own wavevector, the next band of its spin lies 4.75 eV higher. Among the states within 0.1 eV of the edge, that vertical distance falls to about 2.47 eV.", "The gap of these bands, 0.98 eV, is well under HSE06's, 4.09, but HSE06 can overstate the gaps of such compounds, so either may be the nearer.", "The remaining notes are on the crystal's structure and ground state.", "The magnetic order is undecided, since the lowest states are too close to rank with confidence. The spins lie 7.0 Å or more apart and hardly couple, so they would be paramagnetic at all but the lowest temperatures.", "A distortion to a lower symmetry strains the crystal by up to 1.2% and shifts atoms by up to 0.09 Å, which is averaged out in the structure that is given.", "Without a U, the gap in r²SCAN of a compound with moments on an open d shell can be several times too narrow."], "on_the_method": {"known_error": "We have no test on magnets or on bands as narrow as its electrons' and holes', whose masses depend strongly on the functional, and whose real carriers often hop as small polarons."}}, "run_times": {"this_property": ["r²SCAN single point with band energies, 5 runs (40 atoms, 96 k-points, spin-polarised): from 41 s (bands at 1 k-point) to 6.8 min (bands at 320 k-points) on 16 vCPUs, summing to 14 min.", "BoltzTraP2, band interpolation and Boltzmann transport (40 atoms, 4 bands, 181 irreducible k-points): 3 s on 4 vCPUs (AMD EPYC).", "Together these used 3.8 vCPU-hours."]}}